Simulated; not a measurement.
{"material": "amorphous SiO₂/largely crystalline HfO₂ with an oxide layer of 50% Mg and 50% Nb", "family": "dipole layers between amorphous silica and largely crystalline hafnia", "design": {"dopant": "Nb", "codopant": "Mg", "share": 50}, "added_cations_1e14_per_cm2": {"Mg": 3.63, "Nb": 3.63}, "method": "Learned potentials made this structure. NEP89 quenched the two films, and PET-MAD relaxed them, and then, with every mass set to 25 u, melted the middle of the stack at 5000 K, held it at 3200 K for 4.5 ps, cooled it to 1400 K in 9 ps and then to 100 K, and relaxed it. r²SCAN at 500 eV (PAW, Γ point, dipole correction) then relaxed it for up to 12 steps, towards 0.12 eV/Å. Atoms tagged 0 stayed where the potentials put them, and those tagged 2 moved as one body. The undoped stacks' and crystalline oxides' values were calculated beforehand in the DFT code, with the same PAW files. A threshold shift is the vacuum step of a blank, which is the same stack with a layer of HfO₂, less this stack's.", "check_against_measurements": "This method missed its check: for six elements, differences between mean shifts were 0.32 V off, where 0.25 was allowed and predicting no change gives 0.44. That supports a large change's direction, and not its size. The other quantities are unchecked. No measured shift was compared for Nb.", "limits": "There is no silicon channel, gate metal or fixed charge, and the layer was put at the interface by hand. The potentials have no explicit long-range electrostatics. PET-MAD's energies favour large dipoles more than r²SCAN's do, so it probably exaggerates differences between layers. The slab's free faces can set its gap. The melt's height is fixed by an assumed volume for each oxide, which the added thickness mostly repeats.", "note": "This is one small glass. Its step scatters from glass to glass by 0.6 to 1.2 V, depending on the layer, so only the mean of many is a prediction. A state's shares are as the DFT code divides it among the atoms, and another division would give other shares.", "zero_of_the_shifts": "The blank only adds HfO₂ to HfO₂, which should shift nothing, yet its vacuum step lies 0.26 ± 0.05 V from that of the stack with no layer, for an unknown cause. So the zero of these shifts is unsure by about that much, and those from the blank were mostly more negative than the measured ones. This layer's mean shift is negative from the blank and positive from the stack with no layer, so the calculation doesn't show which way it moves a threshold.", "threshold_shift_of_all_cells_V": {"mean": -0.062, "standard_error": 0.082, "cells": 128, "mean_from_the_stack_with_no_layer": 0.203}, "r2SCAN": {"vacuum_step_hafnia_less_silica_eV": -1.104, "slab_gap_eV": 2.608, "highest_filled_state_shares": {"Si": 0.0, "O": 0.95, "Hf": 0.04, "Nb": 0.0, "Mg": 0.0}, "lowest_empty_state_shares": {"Si": 0.01, "O": 0.29, "Hf": 0.03, "Nb": 0.67, "Mg": 0.0}, "threshold_shift_V": -0.978, "largest_force_left_eV_per_angstrom": 0.097, "dopants": {"Mg": {"effective_coordination_number": 4.4, "oxygen_bond_angstrom": 2.078, "share_of_its_oxygens_on_Si": 0.73, "share_of_its_oxygens_on_Hf": 0.4}, "Nb": {"effective_coordination_number": 4.74, "oxygen_bond_angstrom": 1.927, "share_of_its_oxygens_on_Si": 0.35, "share_of_its_oxygens_on_Hf": 0.7}}, "Si_O_Si_bridges": 40, "oxygens_on_one_Si": 16, "O_O_bonds": 0}, "structure_from_the_learned_potentials": {"cell_angstrom": [10.5, 10.5, 29.0], "elements": "Si Si Si O O Si O Si O O O O O Si O Si O Si O O O Si O O Si O O O O O Si Si Si O Si Si O Si O O O O Si O Si O O O O O Si Si O O O Si Si O O O Si O O Si O O O O O O O O Hf O O O Hf O O O O O O O O O O O Hf Hf O O O O Hf O Hf Hf Hf Hf Hf O O O O Hf O Hf O Hf Hf O O O O Hf O O Hf O Hf Hf Hf O O Hf Hf O Hf Hf O O O O Hf O O O O O O O O O O Nb Mg Mg Nb O O O O O O Mg O Nb Nb O O Mg O O O O", "tags": "1000001001111010101000100000111111001100000110100011111111101111011010001222122122122221111112211121212112121222112111222112211122122121112212211111111111111111111111", "positions_angstrom": [[2.314, 5.763, 10.979], [4.351, 6.326, 8.914], [2.448, 8.462, 8.065], [2.838, 4.144, 6.225], [7.627, 9.33, 5.367], [5.653, 1.527, 7.814], [4.885, 0.97, 9.119], [7.677, 0.293, 6.061], [6.146, 0.677, 6.495], [1.074, 3.814, 16.159], [5.978, 4.255, 15.297], [3.748, 6.407, 10.417], [7.362, 9.756, 14.137], [7.079, 5.138, 6.167], [7.446, 8.724, 11.663], [1.261, 4.443, 6.474], [2.303, 1.941, 8.958], [0.442, 7.311, 6.415], [5.362, 6.26, 13.748], [1.574, 8.473, 6.681], [0.241, 3.421, 5.673], [9.214, 2.897, 5.99], [6.615, 0.659, 12.091], [8.537, 1.519, 5.331], [8.112, 7.9, 5.997], [5.745, 7.101, 8.755], [7.882, 7.853, 7.618], [10.353, 6.924, 7.866], [2.39, 4.219, 10.417], [6.752, 3.51, 12.454], [0.254, 7.441, 9.386], [8.5, 7.655, 11.115], [3.331, 2.314, 13.954], [0.911, 6.278, 10.303], [7.291, 6.694, 8.607], [4.309, 4.074, 6.903], [10.408, 6.457, 17.947], [9.603, 6.315, 13.75], [3.362, 9.729, 8.413], [4.557, 2.524, 7.215], [8.149, 4.062, 5.605], [8.451, 0.153, 7.479], [8.473, 1.536, 8.348], [9.592, 8.288, 10.111], [3.312, 0.636, 9.304], [7.405, 5.312, 7.759], [1.421, 8.539, 9.29], [3.285, 7.091, 7.979], [7.002, 2.208, 8.417], [9.685, 7.836, 5.563], [6.509, 9.608, 12.669], [6.406, 2.016, 12.925], [7.84, 6.531, 10.119], [2.44, 6.181, 12.524], [0.221, 2.9, 10.328], [9.951, 1.64, 11.051], [1.993, 0.216, 12.054], [8.963, 1.161, 9.848], [10.12, 9.726, 18.003], [4.376, 4.826, 8.338], [10.025, 3.37, 16.308], [4.857, 2.073, 13.43], [2.316, 1.283, 13.245], [1.467, 3.356, 9.374], [0.984, 4.418, 8.094], [3.074, 0.27, 10.868], [5.055, 9.058, 12.843], [9.368, 2.627, 7.588], [0.542, 0.474, 11.415], [7.318, 6.586, 5.432], [1.026, 5.926, 5.837], [5.529, 4.662, 5.977], [6.003, 9.908, 19.559], [3.77, 6.314, 21.847], [6.257, 1.068, 23.606], [3.77, 9.814, 21.849], [6.015, 2.736, 19.427], [6.299, 6.315, 21.649], [1.052, 6.31, 21.67], [4.993, 4.522, 20.022], [6.256, 4.566, 23.603], [3.457, 1.061, 23.667], [4.903, 1.06, 19.974], [8.696, 8.062, 23.669], [1.011, 4.561, 23.626], [6.257, 8.071, 23.599], [9.026, 2.808, 21.855], [5.516, 6.161, 17.512], [9.029, 7.958, 17.79], [6.462, 9.435, 16.282], [5.381, 7.996, 19.991], [10.333, 4.78, 20.0], [8.41, 0.287, 16.247], [6.298, 9.822, 21.645], [2.308, 6.312, 23.25], [9.339, 7.008, 12.314], [1.259, 6.239, 19.485], [3.743, 6.92, 16.793], [10.144, 1.059, 22.15], [8.754, 0.956, 18.306], [7.549, 9.813, 23.234], [4.637, 2.932, 17.752], [1.053, 9.813, 21.669], [7.506, 9.458, 18.212], [7.864, 7.74, 16.226], [2.308, 2.81, 23.249], [5.274, 7.956, 15.738], [10.141, 4.559, 22.152], [4.916, 9.688, 17.83], [7.549, 6.312, 23.236], [2.308, 9.812, 23.25], [9.026, 9.81, 21.853], [8.022, 6.68, 18.931], [5.258, 0.506, 15.842], [6.301, 2.811, 21.647], [9.062, 4.83, 18.52], [2.662, 7.194, 18.395], [7.437, 1.056, 19.759], [7.549, 2.809, 23.236], [3.456, 8.062, 23.666], [4.888, 4.564, 22.13], [6.095, 6.118, 19.461], [5.792, 2.455, 16.079], [1.054, 2.806, 21.667], [3.772, 2.813, 21.851], [6.513, 6.206, 15.335], [3.389, 0.392, 17.035], [3.247, 5.12, 16.202], [4.887, 8.066, 22.128], [4.889, 1.064, 22.13], [9.635, 2.409, 15.061], [1.012, 8.063, 23.627], [8.695, 4.559, 23.667], [7.365, 4.289, 19.325], [10.142, 8.062, 22.152], [0.165, 8.081, 19.988], [10.247, 0.898, 19.914], [7.195, 1.931, 14.383], [1.013, 1.063, 23.627], [8.699, 1.058, 23.668], [9.012, 4.622, 16.49], [9.026, 6.311, 21.857], [3.455, 4.563, 23.665], [9.754, 2.688, 17.806], [10.464, 7.414, 14.647], [8.86, 0.669, 14.494], [3.989, 7.473, 13.078], [8.704, 3.694, 13.434], [2.695, 3.579, 17.353], [2.669, 7.408, 14.938], [2.414, 10.028, 18.782], [10.428, 4.932, 13.654], [3.164, 3.855, 13.596], [3.443, 2.156, 15.585], [2.235, 4.544, 18.811], [5.134, 4.397, 13.371], [7.053, 2.148, 17.575], [1.375, 8.753, 14.548], [0.82, 9.873, 19.569], [2.038, 9.242, 12.837], [10.348, 10.112, 14.302], [1.874, 5.156, 14.244], [2.201, 1.83, 17.785], [2.155, 9.803, 15.911], [9.216, 1.94, 12.482], [8.134, 5.796, 14.209]]}, "structure_after_r2SCAN": {"cell_angstrom": [10.5, 10.5, 29.0], "elements": "Si Si Si O O Si O Si O O O O O Si O Si O Si O O O Si O O Si O O O O O Si Si Si O Si Si O Si O O O O Si O Si O O O O O Si Si O O O Si Si O O O Si O O Si O O O O O O O O Hf O O O Hf O O O O O O O O O O O Hf Hf O O O O Hf O Hf Hf Hf Hf Hf O O O O Hf O Hf O Hf Hf O O O O Hf O O Hf O Hf Hf Hf O O Hf Hf O Hf Hf O O O O Hf O O O O O O O O O O Nb Mg Mg Nb O O O O O O Mg O Nb Nb O O Mg O O O O", "tags": "1000001001111010101000100000111111001100000110100011111111101111011010001222122122122221111112211121212112121222112111222112211122122121112212211111111111111111111111", "positions_angstrom": [[2.26, 5.717, 10.928], [4.351, 6.326, 8.914], [2.448, 8.462, 8.065], [2.838, 4.144, 6.225], [7.627, 9.33, 5.367], [5.653, 1.527, 7.814], [4.885, 0.975, 9.119], [7.677, 0.293, 6.061], [6.146, 0.677, 6.495], [0.957, 3.617, 15.908], [5.756, 4.078, 14.956], [3.704, 6.378, 10.404], [7.158, 9.63, 13.857], [7.079, 5.138, 6.167], [7.316, 8.656, 11.419], [1.261, 4.443, 6.474], [2.297, 1.926, 8.917], [0.442, 7.311, 6.415], [5.254, 6.112, 13.363], [1.574, 8.473, 6.681], [0.241, 3.421, 5.673], [9.214, 2.897, 5.99], [6.5, 0.563, 11.815], [8.537, 1.519, 5.331], [8.112, 7.9, 5.997], [5.745, 7.101, 8.755], [7.882, 7.853, 7.618], [10.353, 6.924, 7.866], [2.372, 4.18, 10.378], [6.625, 3.395, 12.154], [0.248, 7.436, 9.374], [8.481, 7.638, 11.053], [3.21, 2.189, 13.713], [0.858, 6.238, 10.268], [7.291, 6.694, 8.607], [4.309, 4.074, 6.903], [10.236, 6.152, 17.566], [9.484, 6.201, 13.656], [3.362, 9.729, 8.413], [4.557, 2.524, 7.215], [8.149, 4.062, 5.605], [8.451, 0.153, 7.479], [8.473, 1.536, 8.348], [9.587, 8.292, 10.085], [3.312, 0.635, 9.274], [7.405, 5.312, 7.759], [1.436, 8.513, 9.302], [3.285, 7.091, 7.979], [7.002, 2.208, 8.417], [9.685, 7.836, 5.563], [6.34, 9.52, 12.388], [6.288, 1.916, 12.644], [7.896, 6.46, 10.082], [2.326, 6.106, 12.474], [0.207, 2.848, 10.282], [9.954, 1.56, 10.958], [1.923, 0.058, 11.923], [8.937, 1.092, 9.808], [9.986, 9.431, 17.59], [4.376, 4.826, 8.338], [9.934, 3.096, 16.037], [4.74, 1.943, 13.177], [2.173, 1.127, 13.116], [1.452, 3.324, 9.338], [0.984, 4.418, 8.094], [3.065, 0.225, 10.816], [4.885, 8.981, 12.548], [9.368, 2.627, 7.588], [0.502, 0.355, 11.242], [7.318, 6.586, 5.432], [1.026, 5.926, 5.837], [5.529, 4.662, 5.977], [5.83, 9.599, 19.164], [3.564, 5.995, 21.452], [6.051, 0.749, 23.211], [3.564, 9.495, 21.454], [5.866, 2.447, 19.073], [6.093, 5.996, 21.254], [0.846, 5.991, 21.276], [4.822, 4.229, 19.635], [6.05, 4.247, 23.209], [3.251, 0.742, 23.272], [4.717, 0.751, 19.558], [8.491, 7.743, 23.275], [0.805, 4.242, 23.232], [6.051, 7.752, 23.204], [8.82, 2.488, 21.46], [5.354, 5.957, 17.159], [8.893, 7.676, 17.349], [6.297, 9.219, 15.904], [5.198, 7.693, 19.606], [10.146, 4.474, 19.613], [8.286, 0.085, 15.901], [6.093, 9.502, 21.25], [2.102, 5.992, 22.855], [9.286, 7.11, 12.33], [1.054, 5.966, 19.129], [3.586, 6.781, 16.551], [9.938, 0.74, 21.755], [8.586, 0.682, 17.945], [7.344, 9.494, 22.839], [4.499, 2.688, 17.432], [0.847, 9.494, 21.274], [7.352, 9.192, 17.819], [7.673, 7.519, 15.827], [2.102, 2.491, 22.855], [5.096, 7.76, 15.352], [9.935, 4.24, 21.757], [4.725, 9.369, 17.444], [7.343, 5.993, 22.842], [2.102, 9.493, 22.856], [8.82, 9.491, 21.458], [7.844, 6.412, 18.49], [5.102, 0.328, 15.549], [6.095, 2.492, 21.252], [8.873, 4.569, 18.152], [2.438, 7.009, 18.114], [7.256, 0.75, 19.391], [7.343, 2.49, 22.841], [3.251, 7.742, 23.271], [4.682, 4.245, 21.736], [5.947, 5.823, 19.1], [5.662, 2.267, 15.738], [0.848, 2.487, 21.273], [3.566, 2.494, 21.456], [6.315, 6.013, 14.99], [3.247, 0.241, 16.773], [3.056, 4.996, 15.93], [4.681, 7.746, 21.733], [4.683, 0.745, 21.735], [9.618, 2.12, 14.8], [0.807, 7.744, 23.232], [8.489, 4.24, 23.273], [7.195, 4.027, 18.997], [9.936, 7.743, 21.757], [-0.069, 7.788, 19.598], [10.054, 0.567, 19.536], [7.099, 1.828, 14.097], [0.807, 0.744, 23.232], [8.493, 0.739, 23.274], [8.853, 4.302, 16.128], [8.821, 5.992, 21.463], [3.25, 4.244, 23.27], [9.621, 2.411, 17.508], [10.291, 7.241, 14.695], [8.736, 0.504, 14.154], [3.866, 7.408, 12.938], [8.56, 3.611, 13.241], [2.592, 3.388, 17.082], [2.519, 7.328, 14.773], [2.256, 9.803, 18.433], [10.327, 4.842, 13.462], [3.011, 3.71, 13.319], [3.34, 2.038, 15.331], [2.146, 4.325, 18.559], [4.956, 4.267, 12.992], [6.921, 1.932, 17.235], [1.194, 8.607, 14.36], [0.643, 9.568, 19.174], [1.934, 9.073, 12.655], [10.145, 9.854, 13.888], [1.759, 4.987, 14.113], [2.027, 1.66, 17.494], [1.937, 9.768, 15.611], [9.146, 1.826, 12.342], [7.999, 5.586, 13.933]]}, "run_times": ["melt and quench of 2 cells with the learned potential PET-MAD, 64 runs (166 atoms): 3,460 to 5,289 s each on 4 vCPUs (AMD EPYC).", "r²SCAN relaxation, 128 runs (166 atoms): 103 to 1,461 s each on 16 vCPUs (AMD EPYC, Intel Xeon).", "HSE06 single point, 4 runs (166 atoms): 423 to 511 s each on 16 vCPUs (AMD EPYC)."]}